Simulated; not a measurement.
{"step": "CH3CH(CH3)OH* → CH3CH(CH2)OH* + H*", "covered_by": "Cl*, 6 in the cell, or 6.0 a nm²", "face": "Rh(111)", "about": "Part of a network of reactions for the thermal atomic layer deposition of Rh on itself. The slab was cut from the crystal at rev-vdW-DF2's lattice (a = 3.811 Å), and is 6.6 Å thick, with its lowest 50% of atoms held. In rev-vdW-DF2's tests of this slab with Cl, CO and an adatom, a finer k-mesh than the energies' moved an energy of adsorption by up to 0.01 eV (0.6%), a wider cell (where the site was the same) by 0.04 eV (2.1%), and more held layers by 0.06 eV (3.0%), where the percentages are of those energies' mean size. The clean slab has no moment in rev-vdW-DF2, but r²SCAN+rVV10 has a magnetic state that is 3 meV an atom lower, which isn't used.", "method": "Plane-wave PAW DFT in our DFT code. rev-vdW-DF2 made the structures and vibrations, from starts that learned potentials proposed, and r²SCAN+rVV10, optB88-vdW and RPBE are single points on those structures. optB88-vdW is close kin to rev-vdW-DF2, so their agreement shows little. RPBE has no dispersion, so it binds large fragments too weakly, to the slab and to each other. A star marks what is adsorbed. Energies are electronic, with no zero-point energy unless they say so. PET-MAD ran with D3 dispersion. The slab is Rh64, with its lowest 32 atoms held, in a cell of 1.01 nm² by 25 Å, with a dipole correction. Its k-mesh is 2×2 shifted for structures and 3×3 shifted for energies, which are extrapolated from a Gaussian smearing of 0.2 eV. Each energy had a search for lower electronic states. rev-vdW-DF2's also tested for a magnet, and the other methods have spin only where it found one. In a bond or a structure the slab's atoms are marked (s) and the layer's (l), and z is from the slab's highest atom under the layer alone. Atoms count as bonded within 1.22 times the sum of their covalent radii plus 0.1 Å, and hollows of different stacking aren't told apart. Wavenumbers are with the slab held still, so by the reduced mass the stretch of a bond to one of its atoms is too low, by up to about half where that atom is much the lighter. The layer is held still too, so the stretch of a heavy atom's bond to one of its light atoms can be several times too low. The layer's copies are spectators, and whatever the equation names is added to them. Every structure has that same count, which stay whole on the slab but are arranged anew, and its energy is taken against the layer alone, as its own search arranged it, which needn't be the lowest way. What is added can squeeze the spectators into the rest of a small cell, which can cost more than on a wide face at this coverage. Only a metal atom that is added, bare or in a complex, may bond to spectators, and not if one of its ligands is their like. Any other bond to one counts as another species, and so as another step. Whether such a layer would form, or last at a process's temperature, isn't tested here. Each reactant and product is at its lowest found, in a cell of its own with the whole layer.", "the_layer_alone_in_rev-vdW-DF2": {"copies_by_their_bonds": {"Cl to 3 Rh": 4, "Cl to 2 Rh": 2}}, "search": "The learned potential PET-MAD began 18 scans and 40 guesses with the bonds half made, tried tops in 64 further arrangements of the spectators, and refined the lowest. DFT tried 3 of its lowest paths, and a lower one may exist. Moves between sites, of the spectators too, are taken to be faster than the step.", "known_errors": ["Against 15 barriers of small molecules on Ru, Rh, Ir and NiAl, derived from measurements (three are those of functionals that match molecular beams, one of them RPBE), the mean absolute error was 0.41 eV (46% of the mean size) in rev-vdW-DF2, 0.50 (55%) in r²SCAN+rVV10, 0.35 (39%) in optB88-vdW and 0.16 (18%) in RPBE. On average rev-vdW-DF2 put the 7 from the gas 0.56 eV (77%) too low, the 5 splittings on the surface 0.29 eV (31%) too low and the 3 recombinations 0.28 eV (22%) too high. In rev-vdW-DF2, 29 differences between them of over 0.2 eV (0.87 on average) were 58% off, and 86% had the right sign. So rev-vdW-DF2 missed our pass mark (0.2 eV and 25%, with differences under 50% off and 85% right in sign). RPBE met it. Trends between faces are barely tested. No measured case had a halogen, a precursor or a large ligand, or was on Mo or a silicide.", "That check is of clean faces. Among spectators only two values were checked, water's binding among O on Ru and CO's barrier to burning among O on Rh (with 0.44 of a layer, against the measured 0.5), and the mean absolute error was 0.18 eV (20% of the mean size) in rev-vdW-DF2, 0.33 (37%) in r²SCAN+rVV10, 0.18 (21%) in optB88-vdW and 0.27 (30%) in RPBE. These are too few for a pass.", "A lower arrangement may exist. A fragment that is no step's reactant has seldom had such a start.", "Of 161 random states and tops on covered faces, a search twice as long from another seed found one lower by over 0.1 eV for 29 (18%), by 1.12 eV at most, and only a higher one for 25. It found one for 1 of the 2 that had none.", "In 14 random cases with no spin in the narrower cells, VASP's r²SCAN+rVV10 gave the saddles' heights over their two ends within 0.008 eV of this program's on average (1.0% of their mean size), and 0.04 eV at worst."], "outcome": "The top is a saddle that was converged on DFT's forces, with a negative curvature along its mode. DFT relaxations from its two sides gave the structures before and after it. Those could stop at 0.05 eV/Å, so either may be a shelf and no true minimum.", "top_above_the_reactants_eV": {"covered": {"rev-vdW-DF2": 0.84, "r²SCAN+rVV10": 0.84, "optB88-vdW": 0.94, "RPBE": 1.17, "range": "0.33 eV, 35% of their mean size (0.10 eV without RPBE)"}, "clean": {"rev-vdW-DF2": 0.68, "r²SCAN+rVV10": 0.63, "optB88-vdW": 0.78, "RPBE": 0.92}}, "top_above_the_free_molecule_eV": {"covered": {"rev-vdW-DF2": -0.02, "r²SCAN+rVV10": -0.25, "optB88-vdW": -0.08, "RPBE": 1.36, "range": "1.61 eV, 377% of their mean size (0.23 eV without RPBE)", "signs": "differ, but only by RPBE's"}, "clean": {"rev-vdW-DF2": -0.15, "r²SCAN+rVV10": -0.4, "optB88-vdW": -0.11, "RPBE": 0.98}}, "rise_of_the_top_from_the_clean_face_eV": {"rev-vdW-DF2": 0.13, "r²SCAN+rVV10": 0.15, "optB88-vdW": 0.04, "RPBE": 0.38, "range": "0.34 eV, 194% of their mean size (0.11 eV without RPBE)", "signs": "agree"}, "rates": {"about": "By transition-state theory, at kT/h over the highest in free energy of the top and the two sides, with no tunnelling, diffusion or count of equivalent paths. Where two fragments meet, a constant is per site, and is to be multiplied by both coverages. The adsorbate's atoms vibrate harmonically on a rigid slab, with imaginary modes and those under 50 cm⁻¹ raised to that, which understates the entropy of what is loosely bound. They leave out the layer's own vibrations and the entropy of its arrangements. The products apart have no energy here, so no rise to them is counted.", "°C": [200, 300, 400], "forward": {"rev-vdW-DF2_zero_point_change_to_the_top_eV": -0.16, "rev-vdW-DF2_prefactor_over_the_top_at_300_°C_per_s": "3.3e+11", "log10_rate_constant_per_s": {"rev-vdW-DF2": [4.3, 5.5, 6.4], "r²SCAN+rVV10": [4.2, 5.5, 6.4], "optB88-vdW": [3.2, 4.6, 5.7], "RPBE": [0.7, 2.6, 3.9], "range": [3.6, 2.9, 2.5], "range_without_RPBE": [1.1, 0.9, 0.7]}}, "from_the_gas": {"about": "Of an ideal gas that is trapped at every collision, and then either leaves or takes this step, on 15 sites a nm². It assumes a free way to where the path begins, which may be a ready hole in the layer, so the real chance may be orders of magnitude lower.", "collisions_per_site_and_s_at_10_Pa": [10000.0, 9500.0, 8700.0], "log10_chance_per_collision_if_the_way_in_is_free": {"rev-vdW-DF2": [-4.1, -4.2, -4.2], "r²SCAN+rVV10": [-1.6, -2.1, -2.5], "optB88-vdW": [-3.4, -3.7, -3.8], "RPBE": [-18.7, -16.3, -14.5], "range": [17.1, 14.2, 12.0], "range_without_RPBE": [2.5, 2.1, 1.7]}}}, "in_rev-vdW-DF2": {"apart": {"CH3CH(CH3)OH*": "O to 1 Rh", "H*": "H to 3 Rh"}, "along_the_path": {"before": {"eV_against_the_top_on_the_structures_mesh": -0.75, "parting_C7–H8_Å": 1.11, "bonded": "O to 1 Rh"}, "top": {"eV_against_the_top_on_the_structures_mesh": 0.0, "parting_C7–H8_Å": 1.56, "bonded": "C to 1 Rh; H to 2 Rh; O to 1 Rh"}, "after": {"eV_against_the_top_on_the_structures_mesh": -0.26, "parting_C7–H8_Å": 2.21, "bonded": "C to 1 Rh; H to 3 Rh; O to 1 Rh"}}, "at_the_top": {"bonds_to_the_slab_Å": {"C7–Rh(s)": [2.23], "H8–Rh(s)": [1.67, 1.88], "O11–Rh(s)": [2.15]}, "own_bonds_Å": {"C1–C5": 1.52, "C5–C7": 1.52, "C5–O11": 1.46}, "bader_charge_e": 0.07, "bader_charges_e": {"C1": 0.02, "C5": 0.45, "C7": -0.15, "O11": -1.04}, "work_function_eV": {"the_layer_alone": 5.45, "with_it": 4.97}, "wavenumbers_cm-1": "679i 61 110 167 193 230 255 264 334 451 491 551 670 759 805 906 946 1036 1083 1108 1168 1256 1317 1347 1355 1386 1436 1439 1618 2936 2940 2993 3000 3018 3025 3117", "to_the_nearest_spectators_Å": ["H12–Cl(l) 2.03", "H6–Cl(l) 2.60", "H6–Cl(l) 2.81"], "structure_Å": "C1 0.00 0.00 4.35; H2 -0.87 -0.34 4.93; H3 0.90 -0.48 4.75; H4 0.09 1.09 4.47; C5 -0.19 -0.35 2.88; H6 -0.24 -1.44 2.76; C7 -1.46 0.26 2.30; H8 -1.07 1.25 1.16; H9 -1.70 1.23 2.78; H10 -2.33 -0.39 2.45; O11 1.02 0.02 2.16; H12 1.42 0.88 2.48; Rh(s) -1.56 0.08 0.08; Rh(s) -0.21 2.44 -0.01; Rh(s) 1.13 0.09 0.01; Cl(l) 2.73 2.43 2.35; Cl(l) 1.49 -3.19 1.90; Cl(l) -2.17 -3.32 1.97"}}, "notes": ["In RPBE the reactant lies above the free molecule at this structure, so barriers and rates from that state mean little there."], "doubts": ["The barrier to getting through the layer from the gas has no estimate here, and may be what limits this step."], "run_times": ["a search for a fragment's layers with the learned potential PET-MAD (80 atoms): 1,320 s on 16 vCPUs (AMD EPYC).", "anneals by molecular dynamics, and relaxations with a learned potential, and not DFT (70 atoms): 82 s on one shared H100.", "relaxations with a learned potential, and not DFT (70 atoms): 1 s on one shared H100.", "rev-vdW-DF2 relaxation of a slab in our DFT code, 4 runs (70 atoms): 43 to 54 s each on 16 vCPUs (AMD EPYC).", "rev-vdW-DF2 single point on a slab in our DFT code, with a search for lower electronic states, 4 runs (70 to 82 atoms): 23 to 810 s each on 16 vCPUs (AMD EPYC, Intel Xeon).", "a search for a fragment's poses with the learned potential PET-MAD (76 atoms): 473 s on 16 vCPUs (AMD EPYC).", "a search for a step's saddles with the learned potential PET-MAD, 2 runs (76 to 82 atoms): 630 to 1,124 s each on 16 vCPUs (AMD EPYC, Intel Xeon).", "a search for a fragment's poses among spectators with the learned potential PET-MAD (82 atoms): 489 s on 16 vCPUs (Intel Xeon).", "rev-vdW-DF2 search for a saddle and its ends in our DFT code, with the learned potential PET-MAD choosing the steps (82 atoms): 3,570 s on 16 vCPUs (Intel Xeon).", "r²SCAN+rVV10 single point on a slab in our DFT code, with a search for lower electronic states, 2 runs (70 to 82 atoms): 138 to 211 s each on 16 vCPUs (AMD EPYC).", "optB88-vdW single point on a slab in our DFT code, with a search for lower electronic states, 2 runs (70 to 82 atoms): 42 to 58 s each on 16 vCPUs (AMD EPYC).", "RPBE single point on a slab in our DFT code, with a search for lower electronic states, 2 runs (70 to 82 atoms): 34 to 50 s each on 16 vCPUs (AMD EPYC).", "rev-vdW-DF2 force constants of an adsorbate by finite differences in our DFT code, 2 runs (82 atoms): 670 to 701 s each on 16 vCPUs (AMD EPYC, Intel Xeon)."]}